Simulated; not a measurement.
{"material": "amorphous La₇₅Y₁₃Al₁₂ oxide", "family": "amorphous high-κ oxides", "design": {"base": "La", "second": "Y", "second_percent": 13, "third": "Al", "third_percent": 12, "fourth": null, "fourth_percent": 0, "nitrogen": 0}, "nominal_atomic_percent": {"Al": 4.8, "La": 30.0, "O": 60.0, "Y": 5.2}, "method": "One cell of this glass, which learned potentials quenched from the melt and DFT then relaxed. One cell's values scatter about the glass's. Springs kept the hot anions from pairing. So fast a quench leaves more disorder than a real glass has, and the composition may really crystallise or unmix. VASP then calculated the cells in r²SCAN+rVV10 at one k-point, without spin. A cell counts as relaxed if no force is over 0.15 eV/Å. A learned potential proposes how the ions follow a strain or a field, and directions in which it slides are pinned. That can leave one cell's modulus a fifth too high. The moduli are Voigt's averages, an upper bound. Neighbours are counted within 1.32 times the cation's usual distance to its three nearest anions, and their means are over the cations. The mean bond length averages each kind of bond's median. The formation energy is from the elements' crystals and molecules, whose runs had their own cutoff and k-meshes, with no correction. The electrons' responses are plain r²SCAN's. The spectrum is of independent electrons on a finer mesh, with the empty bands raised by HSE06's shift. Tauc's line is fitted where α is 30,000 to 200,000 per cm, and no gap is given where it ends well below the cells' lowest transitions. The index is at 633 nm, from ε∞ in a finite field, with that spectrum's dispersion.", "check_against_measurements": {"summary": "Against measurements on dense films and bulk glasses of oxides and oxynitrides, this method's mean error, and its root-mean-square error in a change, were: density 1% low and 5% (45 cases); Young's modulus 18% low and 21% (29 cases); index 1% high and 3% (34 cases); dielectric constant κ 3% low and 37% (76 cases); Tauc gap 13% low and 23% (31 cases, and 1 with no value). Over amorphous materials of all sorts, they were 1% high and 2% for 50 bond lengths, and 1% high and 13% for 53 coordination numbers. No formation energy or thermal conductivity was compared.", "properties": {"density": {"bar": "met", "least_change_taken_as_resolved": "12%"}, "Young's modulus": {"bar": "missed, with an error in a change of 21% (23% among films), against a bar of 11% and 64% for predicting no change", "least_change_taken_as_resolved": "26%"}, "refractive index": {"bar": "missed, with an error in a change of 4.1% among films, against a bar of 3.5% and 19% for predicting no change", "least_change_taken_as_resolved": "7%"}, "dielectric constant κ": {"bar": "missed, with an error in a change of 37% (45% among films), against a bar of 15% and 90% for predicting no change", "least_change_taken_as_resolved": "57%"}, "Tauc gap": {"bar": "missed, with an error in a change of 23%, against a bar of 9% and 39% for predicting no change", "least_change_taken_as_resolved": "26%"}, "mean bond length": {"bar": "missed, with an error in a change of 2.7% among films, against a bar of 2% and 22% for predicting no change", "least_change_taken_as_resolved": "4%"}, "mean coordination number": {"bar": "missed, with an error in a change of 13% (15% among films), against a bar of 10% and 69% for predicting no change", "least_change_taken_as_resolved": "17%"}}}, "known_limit": "In the comparison with measurements, five of nine films with much La or Zr had a calculated κ of 1.6 to 1.8 times the measured one, though two of LaLuO₃ had a third too little. So a rise in κ that comes from adding either may not be real.", "atoms_in_the_cell": {"Al": 5, "La": 30, "O": 60, "Y": 5}, "density_g_per_cm3": 5.786, "youngs_modulus_gpa": 80.008, "mean_coordination": 6.075, "mean_bond_length_angstrom": 2.381, "formation_energy_ev_per_atom": -3.634, "bulk_modulus_gpa": 73.758, "shear_modulus_gpa": 30.324, "failures": [], "structure_from_the_learned_potential": {"cubic_cell_side_angstrom": 11.784, "positions_angstrom": {"Al": [[9.074, 2.489, 7.205], [7.089, 0.711, 5.081], [5.037, 3.827, 10.336], [5.709, 2.757, 2.641], [0.942, 0.626, 0.575]], "La": [[10.259, 4.695, 9.3], [1.085, 6.274, 8.157], [9.745, 6.365, 6.072], [4.37, 6.661, 7.322], [7.168, 0.356, 9.363], [11.109, 3.155, 2.405], [5.925, 6.836, 4.073], [10.183, 9.113, 8.264], [10.193, 6.624, 0.542], [3.785, 3.936, 4.884], [7.895, 3.269, 11.64], [10.424, 0.047, 5.669], [1.453, 9.409, 5.811], [1.605, 6.225, 2.982], [8.934, 9.191, 3.858], [4.36, 0.619, 0.302], [1.296, 4.169, 11.51], [8.175, 4.163, 4.008], [6.412, 3.567, 7.518], [1.579, 8.153, 11.142], [4.445, 9.921, 3.599], [7.268, 6.831, 9.9], [6.553, 9.326, 0.68], [4.526, 9.464, 9.37], [2.077, 1.334, 3.606], [10.5, 1.3, 10.015], [7.963, 0.583, 1.977], [2.868, 2.962, 8.322], [0.306, 3.426, 5.785], [4.675, 6.05, 0.999]], "O": [[2.15, 11.51, 1.585], [5.763, 10.935, 7.936], [9.173, 6.719, 8.329], [6.769, 2.034, 3.925], [2.532, 5.102, 6.7], [8.793, 9.404, 6.3], [2.836, 7.452, 9.115], [1.977, 8.641, 3.429], [8.797, 5.381, 11.014], [1.562, 3.963, 3.839], [11.73, 9.512, 10.048], [8.567, 3.982, 6.422], [4.073, 2.348, 3.038], [5.763, 11.001, 10.867], [5.498, 7.82, 11.054], [11.783, 10.706, 7.296], [11.238, 11.556, 0.984], [11.718, 6.336, 10.527], [4.654, 8.26, 5.59], [2.808, 11.182, 4.795], [2.883, 10.076, 7.54], [5.25, 8.009, 2.1], [6.748, 9.086, 4.171], [4.844, 2.35, 6.696], [2.758, 10.098, 10.68], [10.459, 4.517, 4.307], [7.935, 1.274, 6.579], [6.072, 4.884, 11.257], [6.013, 2.412, 9.903], [11.289, 10.118, 4.267], [8.64, 8.306, 11.207], [2.317, 2.104, 5.949], [8.441, 11.652, 4.243], [6.155, 7.991, 8.085], [5.491, 11.13, 1.858], [4.79, 4.677, 8.786], [10.65, 3.231, 11.221], [5.72, 11.413, 5.282], [3.481, 3.352, 10.94], [8.564, 0.963, 11.461], [0.972, 4.044, 9.193], [0.919, 0.818, 10.615], [11.159, 5.023, 7.147], [11.52, 1.56, 4.242], [11.699, 5.239, 1.568], [5.678, 5.216, 5.905], [6.13, 4.479, 2.703], [8.807, 2.927, 2.082], [1.178, 2.219, 1.293], [6.126, 2.009, 1.112], [3.066, 0.791, 8.621], [9.291, 10.962, 9.541], [11.468, 8.586, 1.032], [8.668, 2.713, 8.925], [10.7, 1.907, 7.251], [2.414, 6.228, 0.702], [8.645, 10.1, 1.655], [8.372, 6.665, 4.036], [11.665, 7.766, 6.727], [3.778, 5.836, 3.375]], "Y": [[1.524, 11.043, 9.073], [3.953, 0.208, 6.657], [10.027, 10.071, 11.596], [6.526, 9.5, 6.412], [0.606, 10.009, 2.415]]}}, "structure_relaxed_by_dft": {"cubic_cell_side_angstrom": 11.787, "positions_angstrom": {"Al": [[9.067, 2.48, 7.224], [7.074, 0.725, 5.097], [5.057, 3.823, 10.344], [5.711, 2.769, 2.649], [0.963, 0.628, 0.557]], "La": [[10.263, 4.697, 9.305], [1.083, 6.268, 8.156], [9.757, 6.375, 6.081], [4.383, 6.66, 7.351], [7.16, 0.356, 9.358], [11.108, 3.159, 2.4], [5.922, 6.84, 4.086], [10.183, 9.121, 8.264], [10.212, 6.635, 0.532], [3.777, 3.94, 4.897], [7.917, 3.261, 11.639], [10.43, 0.036, 5.662], [1.451, 9.398, 5.801], [1.613, 6.227, 2.978], [8.923, 9.19, 3.851], [4.35, 0.633, 0.286], [1.309, 4.155, 11.509], [8.173, 4.167, 4.015], [6.413, 3.561, 7.504], [1.588, 8.152, 11.147], [4.452, 9.937, 3.603], [7.279, 6.838, 9.911], [6.544, 9.336, 0.68], [4.523, 9.48, 9.363], [2.078, 1.343, 3.588], [10.515, 1.294, 10.017], [7.944, 0.58, 1.988], [2.881, 2.95, 8.341], [0.295, 3.408, 5.799], [4.686, 6.059, 0.981]], "O": [[2.182, 11.529, 1.566], [5.772, 10.94, 7.933], [9.174, 6.727, 8.335], [6.756, 2.052, 3.945], [2.537, 5.098, 6.722], [8.795, 9.386, 6.291], [2.816, 7.468, 9.121], [1.958, 8.632, 3.428], [8.803, 5.388, 11.022], [1.556, 3.957, 3.845], [11.722, 9.508, 10.053], [8.571, 3.971, 6.431], [4.071, 2.365, 3.043], [5.758, 11.001, 10.863], [5.489, 7.828, 11.053], [11.783, 10.698, 7.293], [11.264, 11.565, 0.971], [11.734, 6.334, 10.522], [4.661, 8.265, 5.607], [2.786, 11.189, 4.784], [2.876, 10.08, 7.536], [5.267, 8.005, 2.105], [6.746, 9.106, 4.168], [4.842, 2.338, 6.697], [2.748, 10.106, 10.682], [10.453, 4.515, 4.318], [7.898, 1.286, 6.607], [6.088, 4.882, 11.263], [6.026, 2.416, 9.893], [11.292, 10.115, 4.257], [8.633, 8.319, 11.209], [2.32, 2.095, 5.956], [8.429, 11.669, 4.265], [6.161, 8.001, 8.089], [5.491, 11.139, 1.863], [4.808, 4.687, 8.799], [10.642, 3.213, 11.24], [5.709, 11.42, 5.281], [3.505, 3.342, 10.962], [8.569, 0.929, 11.478], [0.975, 4.016, 9.189], [0.934, 0.822, 10.603], [11.159, 5.016, 7.154], [11.525, 1.556, 4.239], [11.713, 5.236, 1.562], [5.667, 5.216, 5.912], [6.137, 4.493, 2.707], [8.808, 2.933, 2.087], [1.183, 2.22, 1.279], [6.124, 2.029, 1.115], [3.082, 0.775, 8.633], [9.291, 10.967, 9.513], [11.459, 8.602, 1.057], [8.686, 2.724, 8.945], [10.688, 1.885, 7.247], [2.428, 6.229, 0.69], [8.64, 10.117, 1.651], [8.37, 6.674, 4.035], [11.69, 7.751, 6.69], [3.781, 5.837, 3.38]], "Y": [[1.521, 11.034, 9.065], [3.936, 0.214, 6.644], [10.021, 10.085, 11.603], [6.527, 9.5, 6.416], [0.617, 10.027, 2.414]]}}, "run_times": ["melt and quench on the learned potential PET-MAD-S 1.6 (with VASP's single points, to correct its pressure), 6 runs (100 atoms): 5,795 to 9,196 s each on 4 vCPUs (AMD EPYC).", "r²SCAN+rVV10 relaxation in VASP, 6 runs (100 atoms): 743 to 2,549 s each on 16 vCPUs (AMD EPYC, Intel Xeon).", "r²SCAN response to a field in VASP, 4 runs (100 atoms): 2,498 to 5,116 s each on 16 vCPUs (AMD EPYC, Intel Xeon).", "r²SCAN+rVV10 force constants in VASP, 4 runs (100 atoms): 1,904 to 2,519 s each on 16 vCPUs (AMD EPYC, Intel Xeon).", "r²SCAN+rVV10 elastic constants in VASP, 6 runs (100 atoms): 2,503 to 3,330 s each on 16 vCPUs (AMD EPYC, Intel Xeon).", "HSE06 levels in VASP, 4 runs (100 atoms): 437 to 807 s each on 16 vCPUs (AMD EPYC, Intel Xeon).", "r²SCAN optical spectrum in VASP, 4 runs (100 atoms): 1,465 to 1,687 s each on 16 vCPUs (AMD EPYC, Intel Xeon).", "r²SCAN response to a field in VASP (again, by damped steps, as the Born charges had missed their sum rule) (100 atoms): 4,528 s on 16 vCPUs (AMD EPYC)."]}